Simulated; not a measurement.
{"material": "amorphous Si₅₂Ca₂₉P₁₁B₈ oxide", "family": "silicate glasses and oxynitrides", "design": {"base": "Si", "second": "B", "second_percent": 8, "third": "Ca", "third_percent": 29, "fourth": "P", "fourth_percent": 11, "nitrogen": 0}, "nominal_atomic_percent": {"B": 2.94, "Ca": 10.64, "O": 63.3, "P": 4.04, "Si": 19.08}, "method": "One cell of this glass, which learned potentials quenched from the melt and DFT then relaxed. One cell's values scatter about the glass's. Springs kept the hot anions from pairing. So fast a quench leaves more disorder than a real glass has, and the composition may really crystallise or unmix. VASP then calculated the cells in r²SCAN+rVV10 at one k-point, without spin. A learned potential proposes how the ions follow a strain or a field, and directions in which it slides are pinned. That can leave one cell's modulus a fifth too high. The moduli are Voigt's averages, an upper bound. Neighbours are counted within 1.32 times the cation's usual distance to its three nearest anions, and their means are over the cations. The mean bond length averages each kind of bond's median. The formation energy is from the elements' crystals and molecules, with no correction. The electrons' responses are plain r²SCAN's. The spectrum is of independent electrons on a finer mesh, with the empty bands raised by HSE06's shift. Tauc's line is fitted where α is 30,000 to 200,000 per cm, and no gap is given where it ends well below the cells' lowest transitions. The index is at 633 nm, from ε∞ in a finite field, with that spectrum's dispersion.", "check_against_measurements": {"summary": "Against measurements on dense films and bulk glasses of oxides and oxynitrides, this method's mean error, and its root-mean-square error in a change, were: density 1% low and 5% (45 cases); Young's modulus 18% low and 21% (29 cases); index 1% high and 3% (34 cases); dielectric constant κ 3% low and 37% (76 cases); Tauc gap 13% low and 23% (31 cases, and 1 with no value). Over amorphous materials of all sorts, they were 1% high and 2% for 50 bond lengths, and 1% high and 13% for 53 coordination numbers. No formation energy or thermal conductivity was compared.", "properties": {"density": {"bar": "met", "least_change_taken_as_resolved": "12%"}, "Young's modulus": {"bar": "missed, with an error in a change of 21% (23% among films), against a bar of 11% and 64% for predicting no change", "least_change_taken_as_resolved": "26%"}, "refractive index": {"bar": "missed, with an error in a change of 4.1% among films, against a bar of 3.5% and 19% for predicting no change", "least_change_taken_as_resolved": "7%"}, "dielectric constant κ": {"bar": "missed, with an error in a change of 37% (45% among films), against a bar of 15% and 90% for predicting no change", "least_change_taken_as_resolved": "45%"}, "Tauc gap": {"bar": "missed, with an error in a change of 23%, against a bar of 9% and 39% for predicting no change", "least_change_taken_as_resolved": "26%"}, "mean bond length": {"bar": "missed, with an error in a change of 2.7% among films, against a bar of 2% and 22% for predicting no change", "least_change_taken_as_resolved": "4%"}, "mean coordination number": {"bar": "missed, with an error in a change of 13% (15% among films), against a bar of 10% and 69% for predicting no change", "least_change_taken_as_resolved": "17%"}}}, "atoms_in_the_cell": {"B": 4, "Ca": 10, "O": 64, "P": 4, "Si": 19}, "density_g_per_cm3": 2.504, "youngs_modulus_gpa": 46.235, "mean_coordination": 4.324, "mean_bond_length_angstrom": 1.862, "formation_energy_ev_per_atom": -2.975, "bulk_modulus_gpa": 31.373, "shear_modulus_gpa": 18.429, "failures": [], "structure_from_the_learned_potential": {"cubic_cell_side_angstrom": 11.229, "positions_angstrom": {"B": [[4.733, 2.913, 3.731], [3.748, 0.617, 0.193], [6.89, 7.042, 3.443], [8.691, 1.774, 1.311]], "Ca": [[10.049, 7.869, 5.744], [2.295, 6.787, 4.805], [3.314, 8.665, 1.684], [10.479, 6.477, 1.984], [3.149, 3.038, 6.498], [7.055, 7.826, 7.716], [5.285, 5.785, 10.548], [1.399, 0.733, 1.513], [3.53, 11.216, 4.609], [9.643, 10.168, 0.226]], "O": [[3.19, 1.887, 0.354], [7.852, 11.028, 4.09], [0.649, 3.185, 9.824], [6.167, 5.339, 6.041], [10.549, 9.984, 9.545], [5.181, 3.771, 0.162], [9.481, 7.759, 0.501], [5.532, 4.047, 3.803], [7.299, 9.764, 8.774], [7.648, 5.598, 0.395], [6.836, 7.924, 0.111], [10.144, 3.785, 6.309], [4.347, 2.18, 4.788], [3.54, 7.22, 10.976], [8.024, 8.88, 5.747], [10.507, 5.3, 8.932], [5.283, 0.111, 8.006], [3.886, 2.151, 8.505], [9.595, 1.657, 4.826], [1.837, 5.577, 9.659], [3.299, 10.829, 0.894], [0.067, 9.838, 1.75], [8.263, 3.043, 1.525], [9.884, 1.866, 9.069], [5.412, 9.075, 1.855], [2.822, 4.357, 1.119], [10.066, 4.77, 0.684], [8.246, 3.547, 10.197], [7.689, 10.016, 1.271], [5.38, 6.134, 8.367], [5.726, 7.414, 3.998], [10.402, 10.526, 4.02], [7.364, 1.29, 8.946], [8.829, 6.445, 7.011], [2.984, 11.029, 8.826], [7.482, 5.858, 3.766], [2.37, 0.604, 6.36], [0.213, 0.994, 10.866], [1.086, 9.755, 7.629], [7.407, 0.114, 6.606], [1.311, 6.583, 0.795], [3.136, 6.594, 2.702], [1.026, 5.141, 2.877], [0.957, 2.378, 2.779], [3.541, 5.444, 6.308], [4.286, 2.564, 2.477], [8.629, 1.2, 0.049], [5.699, 9.939, 5.104], [7.525, 7.832, 2.505], [0.307, 6.105, 5.782], [1.189, 4.203, 7.526], [0.839, 1.163, 8.364], [10.672, 7.787, 8.074], [7.833, 3.589, 4.982], [5.032, 7.7, 6.423], [1.311, 8.188, 9.853], [9.301, 0.976, 2.249], [3.492, 8.779, 4.512], [4.708, 0.528, 10.379], [1.647, 10.481, 3.478], [10.195, 3.978, 3.748], [0.262, 8.307, 3.788], [8.453, 6.898, 9.47], [1.245, 3.743, 5.047]], "P": [[6.816, 8.839, 1.446], [4.224, 0.761, 8.916], [0.334, 9.749, 3.246], [0.108, 1.737, 9.588]], "Si": [[4.916, 6.052, 6.845], [8.239, 7.05, 11.081], [6.708, 4.704, 4.678], [6.939, 11.152, 8.155], [0.73, 4.613, 9.031], [4.973, 8.463, 4.977], [3.99, 3.202, 0.994], [0.342, 4.567, 6.168], [8.612, 4.247, 0.419], [2.219, 5.64, 1.846], [1.798, 11.215, 7.688], [0.273, 8.975, 8.86], [8.446, 1.997, 9.855], [2.042, 6.932, 10.552], [9.271, 0.474, 3.79], [9.388, 3.254, 4.977], [7.302, 10.257, 5.409], [9.63, 6.536, 8.364], [0.577, 3.68, 3.513]]}}, "structure_relaxed_by_dft": {"cubic_cell_side_angstrom": 11.212, "positions_angstrom": {"B": [[4.731, 2.919, 3.723], [3.747, 0.607, 0.189], [6.898, 7.047, 3.447], [8.675, 1.773, 1.313]], "Ca": [[10.02, 7.851, 5.735], [2.28, 6.782, 4.794], [3.325, 8.651, 1.702], [10.469, 6.483, 1.992], [3.139, 3.028, 6.494], [7.03, 7.806, 7.711], [5.273, 5.773, 10.54], [1.399, 0.729, 1.507], [3.529, 0.002, 4.578], [9.646, 10.158, 0.22]], "O": [[3.188, 1.881, 0.342], [7.839, 10.995, 4.068], [0.662, 3.164, 9.818], [6.143, 5.34, 6.028], [10.497, 9.973, 9.498], [5.188, 3.764, 0.164], [9.478, 7.752, 0.5], [5.542, 4.05, 3.775], [7.277, 9.746, 8.754], [7.621, 5.599, 0.414], [6.835, 7.931, 0.126], [10.138, 3.767, 6.313], [4.35, 2.194, 4.791], [3.542, 7.218, 10.963], [7.989, 8.845, 5.729], [10.483, 5.273, 8.93], [5.273, 0.122, 7.978], [3.874, 2.145, 8.498], [9.579, 1.633, 4.834], [1.83, 5.576, 9.655], [3.297, 10.804, 0.9], [0.079, 9.813, 1.743], [8.236, 3.041, 1.537], [9.876, 1.869, 9.064], [5.421, 9.076, 1.867], [2.818, 4.354, 1.098], [10.045, 4.773, 0.697], [8.227, 3.553, 10.19], [7.694, 10.021, 1.273], [5.35, 6.133, 8.361], [5.724, 7.41, 3.99], [10.39, 10.496, 4.005], [7.355, 1.298, 8.918], [8.804, 6.423, 6.996], [2.979, 11.008, 8.805], [7.493, 5.862, 3.774], [2.368, 0.606, 6.339], [0.222, 0.966, 10.843], [1.081, 9.729, 7.607], [7.398, 0.113, 6.584], [1.309, 6.585, 0.799], [3.143, 6.574, 2.704], [1.023, 5.133, 2.869], [0.988, 2.374, 2.773], [3.513, 5.435, 6.293], [4.268, 2.561, 2.473], [8.616, 1.204, 0.048], [5.679, 9.93, 5.088], [7.536, 7.845, 2.512], [0.302, 6.099, 5.779], [1.196, 4.195, 7.525], [0.836, 1.153, 8.349], [10.652, 7.754, 8.065], [7.82, 3.582, 4.994], [5.0, 7.692, 6.406], [1.3, 8.19, 9.84], [9.302, 0.979, 2.247], [3.48, 8.766, 4.468], [4.704, 0.515, 10.352], [1.642, 10.47, 3.476], [10.181, 3.951, 3.748], [0.269, 8.289, 3.778], [8.431, 6.88, 9.459], [1.248, 3.742, 5.041]], "P": [[6.822, 8.848, 1.452], [4.217, 0.754, 8.895], [0.341, 9.73, 3.237], [0.114, 1.723, 9.575]], "Si": [[4.889, 6.045, 6.834], [8.228, 7.042, 11.069], [6.705, 4.702, 4.674], [6.928, 11.14, 8.133], [0.729, 4.597, 9.031], [4.957, 8.453, 4.957], [3.984, 3.194, 0.986], [0.346, 4.559, 6.168], [8.586, 4.245, 0.435], [2.218, 5.63, 1.839], [1.791, 11.191, 7.664], [0.256, 8.959, 8.837], [8.431, 2.004, 9.837], [2.037, 6.939, 10.538], [9.26, 0.463, 3.781], [9.373, 3.233, 4.984], [7.284, 10.236, 5.392], [9.605, 6.505, 8.352], [0.581, 3.672, 3.507]]}}, "run_times": ["melt and quench on the learned potential PET-MAD-S 1.6 (with VASP's single points, to correct its pressure), 6 runs (98 to 101 atoms): 6,614 to 8,567 s each on 4 vCPUs (AMD EPYC).", "r²SCAN+rVV10 relaxation in VASP, 6 runs (98 to 101 atoms): 311 to 1,394 s each on 16 vCPUs (AMD EPYC, Intel Xeon).", "r²SCAN response to a field in VASP, 4 runs (98 to 101 atoms): 1,269 to 1,891 s each on 16 vCPUs (AMD EPYC).", "r²SCAN response to a field in VASP (again, by damped steps, as the Born charges had missed their sum rule), 2 runs (98 to 101 atoms): 1,033 to 2,624 s each on 16 vCPUs (AMD EPYC, Intel Xeon).", "r²SCAN+rVV10 force constants in VASP, 4 runs (98 to 101 atoms): 457 to 1,129 s each on 16 vCPUs (AMD EPYC, Intel Xeon).", "r²SCAN+rVV10 elastic constants in VASP, 5 runs (98 to 101 atoms): 676 to 1,458 s each on 16 vCPUs (AMD EPYC).", "HSE06 levels in VASP, 4 runs (98 to 101 atoms): 155 to 291 s each on 16 vCPUs (AMD EPYC, Intel Xeon).", "r²SCAN optical spectrum in VASP, 4 runs (98 to 101 atoms): 636 to 749 s each on 16 vCPUs (AMD EPYC, Intel Xeon).", "r²SCAN+rVV10 elastic constants in VASP, with no result: 778 s on 16 vCPUs (AMD EPYC)."]}